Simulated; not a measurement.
{"material": "amorphous Si₇₅B₂₅ oxynitride with 65% N", "nominal_atomic_percent": {"B": 10.35, "N": 38.09, "O": 20.51, "Si": 31.05}, "how_its_cells_were_made": "The learned potential PET-MAD-S 1.6 cooled 6 melts of about 100 atoms (starting temperature 3900 to 4200 K) at 110 to 120 K/ps, with its pressure corrected to DFT's, to 45% of their starting temperature, and then to 300 K in a few ps. VASP, in r²SCAN+rVV10 without spin, then relaxed each glass's atoms and volume at 0 K. Springs kept the hot anions from pairing. So fast a quench leaves more disorder than a real glass has, and the composition may really crystallise or unmix.", "cell": "Number 4 of 6. One cell's values scatter about the glass's.", "atoms_in_the_cell": {"B": 10, "N": 38, "O": 20, "Si": 31}, "structure": {"method": "A learned potential's quench, last relaxed in r²SCAN+rVV10 by our DFT code.", "cubic_cell_side_angstrom": 10.645, "positions_angstrom": {"B": [[5.62, 4.29, 9.49], [1.88, 1.36, 7.94], [7.9, 0.99, 0.42], [4.68, 2.3, 0.51], [4.5, 0.55, 4.3], [6.68, 0.6, 8.82], [8.16, 1.23, 6.72], [3.33, 0.47, 9.95], [6.37, 2.53, 9.29], [9.33, 8.13, 5.48]], "N": [[7.05, 0.79, 5.87], [7.81, 10.18, 0.73], [5.02, 6.74, 1.5], [3.15, 5.12, 2.87], [2.22, 8.71, 1.84], [0.81, 6.47, 3.7], [5.3, 3.1, 10.17], [2.18, 2.59, 4.42], [4.91, 3.58, 4.32], [4.76, 5.45, 9.5], [5.92, 6.2, 4.08], [6.02, 8.16, 10.43], [3.12, 7.09, 10.2], [8.88, 8.74, 9.38], [0.75, 2.26, 8.19], [4.51, 7.2, 6.6], [6.36, 8.78, 4.84], [4.32, 1.19, 5.62], [3.25, 10.55, 4.0], [6.98, 9.9, 8.45], [0.46, 0.27, 2.03], [8.74, 7.2, 4.46], [9.91, 8.52, 2.22], [7.21, 1.4, 9.89], [8.59, 2.6, 7.03], [7.26, 8.13, 2.34], [5.74, 0.78, 3.59], [8.69, 1.85, 1.29], [5.78, 1.55, 8.17], [3.88, 7.77, 3.85], [2.64, 5.14, 5.46], [9.2, 0.33, 7.23], [0.7, 8.74, 10.56], [10.25, 2.81, 2.92], [0.87, 5.44, 1.04], [6.79, 3.91, 8.7], [7.2, 3.42, 3.34], [8.96, 8.12, 6.85]], "O": [[4.04, 1.11, 0.27], [1.98, 0.73, 6.69], [2.51, 5.8, 7.94], [6.95, 4.5, 5.99], [10.45, 8.7, 4.92], [4.79, 9.43, 2.0], [0.71, 2.29, 0.33], [8.85, 5.36, 7.5], [8.84, 4.63, 1.54], [2.22, 4.1, 9.72], [4.85, 2.61, 1.84], [2.8, 1.17, 8.89], [9.31, 6.64, 0.13], [10.6, 1.72, 5.51], [10.14, 4.24, 9.8], [8.24, 10.31, 3.55], [0.1, 4.23, 5.08], [0.06, 6.95, 8.68], [0.34, 6.45, 6.33], [3.17, 9.76, 10.03]], "Si": [[3.44, 9.19, 2.92], [8.64, 3.22, 2.33], [7.8, 4.11, 7.36], [5.62, 1.27, 6.6], [0.8, 3.25, 9.69], [4.84, 6.86, 10.42], [5.82, 8.27, 1.49], [3.0, 5.51, 9.46], [10.45, 1.67, 1.58], [9.96, 5.21, 0.5], [10.12, 7.78, 9.94], [1.62, 5.76, 2.39], [2.37, 8.52, 0.07], [0.96, 5.57, 5.17], [7.34, 9.15, 9.97], [2.64, 1.08, 5.24], [0.42, 2.79, 4.39], [8.6, 9.48, 7.86], [3.33, 6.12, 6.64], [8.42, 9.41, 2.16], [10.13, 1.81, 7.09], [10.21, 7.66, 3.62], [9.78, 6.66, 7.4], [5.73, 2.48, 3.17], [4.4, 6.35, 2.98], [5.02, 7.74, 5.13], [6.38, 4.5, 4.49], [7.19, 7.51, 3.9], [6.9, 10.45, 4.44], [0.61, 9.39, 1.55], [3.25, 3.99, 4.26]]}}, "density": {"method": "The volume that VASP's r²SCAN+rVV10 gave after the learned potential's quench.", "known_error": "It was 4% from the measured density (root mean square) in 45 oxide glasses and dense films.", "g_per_cm3": 2.52}, "thermal_conductivity": {"method": "Calculated by the harmonic theory of Allen and Feldman, in r²SCAN+rVV10 without spin, by our plane-wave PAW DFT code. That relaxed the cell's atoms again at its volume, to 0.003 eV/Å, and found its force constants by perturbation theory, at 500 eV and Γ. They were interpolated to 4×4×4 wavevectors, with the long-ranged forces of the Born charges. A mode's diffusivity sums its couplings to the others by the heat flux, and we gave that sum's delta function a Gaussian's standard deviation of 1.9 meV, which is four spacings of the lower half of the modes. The modes have Bose–Einstein statistics, and the structure is frozen at every temperature. Anharmonicity, the long free paths of sound waves, any electrons' heat and a film's interfaces are left out.", "known_error": "It usually reads low, and it failed its check on films. For about 55 bulk oxide glasses at room temperature, it gave a median 0.8 of the measured value, and 0.65 to 1.1 for eight in ten. About a quarter of those were measured as diffusivities, which we multiplied by our own heat capacities. For 19 oxide and nitride films the median was 0.8 too, but that range was 0.5 to 1.6, and it predicted the changes between one laboratory's films no better than assuming none. In–Zn and In–Ga–Zn oxides read 0.45 to 0.75, and no oxide of Hf or Zr could be checked. Other temperatures are nearly unchecked, and the cold values can be much lower still, as Si₃N₄'s was at 100 K.", "at_300_k_w_per_m_k": 1.12, "along_x_y_and_z_at_300_k_w_per_m_k": [1.07, 1.09, 1.21], "by_temperature_w_per_m_k": {"100 K": 0.447, "150 K": 0.692, "200 K": 0.878, "250 K": 1.02, "300 K": 1.12, "400 K": 1.27, "500 K": 1.36, "600 K": 1.42}}, "dielectric_response": {"method": "Perturbation theory in r²SCAN+rVV10 by our DFT code, on a shifted 2×2×2 mesh, with the ions' part from the harmonic modes at Γ. One soft mode can dominate that part in a cell.", "known_error": "These weren't themselves checked against measurements. In 356 oxide cells both constants were a median 2% above those of a method in VASP, whose static constant erred by about 25% against measured oxides. That one was 1.6 to 1.8 times too high for five of nine films with much La or Zr, and only 0.4 to 0.6 of the four highest measured constants, those of Nb₂O₅, SrTa₂O₆, LaLuO₃ and a bismuth borate.", "electronic_dielectric_constant": 3.22, "static_dielectric_constant": 6.07, "mean_born_charges_e": {"B": 2.12, "N": -2.19, "O": -1.86, "Si": 3.19}}, "run_times": ["r²SCAN+rVV10 relaxation, perturbation theory with a field and Allen–Feldman sums in our DFT code (99 atoms): 357 s on 16 vCPUs (AMD EPYC)."]}